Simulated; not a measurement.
{"formula": "BiNb4Se8", "space_group": "Imm2", "property": "band gap", "method": {"name": "HSE06, without phonons or spin–orbit coupling", "program": "dft", "known_error": "In our tests HSE06 left no gap in two magnets that are measured to have one of about 1 eV or more."}, "notes": ["The calculation keeps the crystal's symmetry, so it could miss a gap that needs orbitals or charges to order, or atoms to pair.", "Spin–orbit coupling, which is left out, can open a gap in a partly filled 4d or 5d shell."], "caution": "The crystal's structure or ground state is in some doubt; see the notes after the results.", "structure": {"cell": {"a": 7.449, "b": 7.876, "c": 10.645}, "sites": [["Bi", "2a", 0, 0, 0], ["Nb", "4c", 0.1909, 0, 0.4281], ["Nb", "4d", 0, 0.2159, 0.6248], ["Se", "4c", 0.2499, 0, 0.6652], ["Se", "4c", 0.2759, 0, 0.1645], ["Se", "4d", 0, 0.2653, 0.3913], ["Se", "4d", 0, 0.3073, 0.8801]], "relaxed_in": "r²SCAN", "starting_structure": "a calculated one from the Alexandria database"}, "values": {"band_gap_eV": 0.0}, "ground_state": {"method": "r²SCAN", "program": "dft", "energy_above_hull_meV_per_atom": 98, "band_gap_eV": 0.0, "band_gap_with_spin_orbit_eV": 0.0, "magnetic_order": "ferromagnetic"}, "notes_on_the_results": {"notes": ["Neither spin has a gap at the Fermi level in HSE06.", "The remaining notes are on the crystal's structure and ground state.", "The crystal's relaxation began in space group F-43m with 13 atoms in the primitive cell, and didn't keep that symmetry.", "DFT often gives a metal weak moments that the real one lacks, so this one's may not be real."]}, "run_times": {"this_property": ["HSE06 single point with band energies (13 atoms, 4×4×4 k-mesh, bands at 5 k-points, spin-polarised): 4.6 min on 16 vCPUs (Intel Xeon).", "HSE06 single point with band energies (13 atoms, 4×4×4 k-mesh, bands at 5 k-points, spin-polarised): 3.6 min on 32 vCPUs (Intel Xeon).", "PBEsol+U single point, 3 runs (13 atoms, 2×2×2 k-mesh, spin-polarised): 18 s to 1.7 min each on 4 vCPUs (Intel Xeon), summing to 2.4 min.", "PBEsol+U search for the lowest filling of the orbitals (13 atoms, 2×2×2 k-mesh, spin-polarised, light settings): 7.7 min on 4 vCPUs (Intel Xeon).", "PBEsol+U single point, 4 runs (13 atoms, 2×2×2 k-mesh, spin-polarised): 6 to 16 s each on 4 vCPUs (Intel Xeon), summing to 42 s.", "Together these used 3.9 vCPU-hours."]}}